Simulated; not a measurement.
{"material": "amorphous La₂O₃ on GaN", "family": "amorphous insulators on GaN and silicon carbide", "design": {"channel": "GaN", "host": "La", "guest": null, "share": 0.3, "nitrogen": 0}, "what": "one periodic stack of amorphous La₂O₃ and GaN(0001), with two interfaces", "formula": "Ga120La38H18N120O66", "method": "Quenched from the melt with the learned potential PET-MAD, and partly relaxed in r²SCAN with the channel's inner planes held. The barriers use this stack's line-up, HSE06 edges for the channel, and dielectric-dependent PBE0 edges for the vibrating glass. The channel is two mirrored halves, whose backs are capped with hydrogen and face each other across a gap.", "check_against_measurements": {"summary": "Barriers for holes were compared with 18 photoemission values from three groups, mostly of simple oxides on GaN. A change of insulator within one group's values was 0.63 eV off, against 1.03 eV for predicting no change, but among the metal oxides alone it was hardly better than predicting no change. Barriers for electrons failed the same check (1.6 eV off, no better than no change), and oxynitrides, the interface's own dipole and the other properties are unchecked.", "properties": {"barrier for holes": {"bar": "missed, with an error in a change of 0.63 eV, where 0.5 was allowed and predicting no change gives 1.03", "least_change_taken_as_resolved": "0.65 eV"}}, "failed": {"barrier for electrons": "an error in a change of 1.63 eV, against a bar of 0.50 and 1.60 for predicting no change"}}, "caveats": ["The hybrid's gaps of these glasses can miss those of real films by about 2 eV either way. Silica's is 9.9 eV against a measured 8.9 (Afanas'ev and Stesmans, 2000), and MgO's barriers on GaN are 2.3 eV for holes and 0.1 for electrons, against a measured 1.2 and 2.8 (Supardan and colleagues, 2019)."], "caution": "Some of these results are doubtful; see the notes after them.", "against_photoemission": "In this design's mean, the barrier for holes is 0.65 eV below one group's measured value.", "quench_ps": 13.8, "barriers_ev": {"electrons": 1.158, "holes": 0.754}, "r2scan_gap_at_one_k_point_ev": 2.196, "largest_force_left_ev_angstrom": 0.433, "structure_from_learned_potential": {"lattice_angstrom": [[9.567, 5.524, 0.0], [-9.567, 5.524, 0.0], [0.0, 0.0, 48.966]], "sites_fractional": [["Ga", 0.0028, 0.5023, 0.5714], ["Ga", 0.1717, 0.8355, 0.5747], ["Ga", 0.9947, 0.9909, 0.5766], ["Ga", 0.1766, 0.3227, 0.5749], ["Ga", 0.3332, 0.6597, 0.5755], ["Ga", 0.3458, 0.1662, 0.5719], ["Ga", 0.5073, 0.4992, 0.5652], ["Ga", 0.6676, 0.8288, 0.5721], ["Ga", 0.5069, 0.9975, 0.5748], ["Ga", 0.6726, 0.3542, 0.5712], ["Ga", 0.8165, 0.647, 0.5702], ["Ga", 0.8406, 0.175, 0.5756], ["N", 0.1725, 0.6691, 0.5608], ["N", 0.3397, 0.9965, 0.5602], ["N", 0.1678, 0.1534, 0.5611], ["N", 0.3358, 0.4953, 0.5604], ["N", 0.4997, 0.8279, 0.5608], ["N", 0.5012, 0.3317, 0.5568], ["N", 0.6671, 0.668, 0.5562], ["N", 0.8346, 0.0027, 0.5616], ["N", 0.6707, 0.1766, 0.5627], ["N", 0.8414, 0.4994, 0.5562], ["N", 0.9926, 0.8224, 0.5626], ["N", 0.0118, 0.3353, 0.5614], ["Ga", 0.1678, 0.6677, 0.5205], ["Ga", 0.3342, 0.9988, 0.5203], ["Ga", 0.1662, 0.1645, 0.5207], ["Ga", 0.3314, 0.4997, 0.5196], ["Ga", 0.4993, 0.8323, 0.5206], ["Ga", 0.4998, 0.3315, 0.5176], ["Ga", 0.6679, 0.6685, 0.5174], ["Ga", 0.8344, 0.0011, 0.5209], ["Ga", 0.6673, 0.1677, 0.5211], ["Ga", 0.8345, 0.4998, 0.5178], ["Ga", 0.9998, 0.8327, 0.521], ["Ga", 0.0014, 0.3331, 0.5207], ["N", 0.0, 0.5, 0.5069], ["N", 0.1667, 0.8333, 0.5069], ["N", 0.0, 0.0, 0.5069], ["N", 0.1667, 0.3333, 0.5069], ["N", 0.3333, 0.6667, 0.5069], ["N", 0.3333, 0.1667, 0.5069], ["N", 0.5, 0.5, 0.5069], ["N", 0.6667, 0.8333, 0.5069], ["N", 0.5, 0.0, 0.5069], ["N", 0.6667, 0.3333, 0.5069], ["N", 0.8333, 0.6667, 0.5069], ["N", 0.8333, 0.1667, 0.5069], ["Ga", 0.0, 0.5, 0.4669], ["Ga", 0.1667, 0.8333, 0.4669], ["Ga", 0.0, 0.0, 0.4669], ["Ga", 0.1667, 0.3333, 0.4669], ["Ga", 0.3333, 0.6667, 0.4669], ["Ga", 0.3333, 0.1667, 0.4669], ["Ga", 0.5, 0.5, 0.4669], ["Ga", 0.6667, 0.8333, 0.4669], ["Ga", 0.5, 0.0, 0.4669], ["Ga", 0.6667, 0.3333, 0.4669], ["Ga", 0.8333, 0.6667, 0.4669], ["Ga", 0.8333, 0.1667, 0.4669], ["N", 0.1667, 0.6667, 0.4538], ["N", 0.3333, 1.0, 0.4538], ["N", 0.1667, 0.1667, 0.4538], ["N", 0.3333, 0.5, 0.4538], ["N", 0.5, 0.8333, 0.4538], ["N", 0.5, 0.3333, 0.4538], ["N", 0.6667, 0.6667, 0.4538], ["N", 0.8333, 1.0, 0.4538], ["N", 0.6667, 0.1667, 0.4538], ["N", 0.8333, 0.5, 0.4538], ["N", 0.0, 0.8333, 0.4538], ["N", 1.0, 0.3333, 0.4538], ["Ga", 0.1667, 0.6667, 0.4139], ["Ga", 0.3333, 1.0, 0.4139], ["Ga", 0.1667, 0.1667, 0.4139], ["Ga", 0.3333, 0.5, 0.4139], ["Ga", 0.5, 0.8333, 0.4139], ["Ga", 0.5, 0.3333, 0.4139], ["Ga", 0.6667, 0.6667, 0.4139], ["Ga", 0.8333, 1.0, 0.4139], ["Ga", 0.6667, 0.1667, 0.4139], ["Ga", 0.8333, 0.5, 0.4139], ["Ga", 0.0, 0.8333, 0.4139], ["Ga", 1.0, 0.3333, 0.4139], ["N", 0.0, 0.5, 0.4008], ["N", 0.1667, 0.8333, 0.4008], ["N", 0.0, 0.0, 0.4008], ["N", 0.1667, 0.3333, 0.4008], ["N", 0.3333, 0.6667, 0.4008], ["N", 0.3333, 0.1667, 0.4008], ["N", 0.5, 0.5, 0.4008], ["N", 0.6667, 0.8333, 0.4008], ["N", 0.5, 0.0, 0.4008], ["N", 0.6667, 0.3333, 0.4008], ["N", 0.8333, 0.6667, 0.4008], ["N", 0.8333, 0.1667, 0.4008], ["Ga", 0.0, 0.5, 0.3608], ["Ga", 0.1667, 0.8333, 0.3608], ["Ga", 0.0, 0.0, 0.3608], ["Ga", 0.1667, 0.3333, 0.3608], ["Ga", 0.3333, 0.6667, 0.3608], ["Ga", 0.3333, 0.1667, 0.3608], ["Ga", 0.5, 0.5, 0.3608], ["Ga", 0.6667, 0.8333, 0.3608], ["Ga", 0.5, 0.0, 0.3608], ["Ga", 0.6667, 0.3333, 0.3608], ["Ga", 0.8333, 0.6667, 0.3608], ["Ga", 0.8333, 0.1667, 0.3608], ["N", 0.1667, 0.6667, 0.3478], ["N", 0.3333, 1.0, 0.3478], ["N", 0.1667, 0.1667, 0.3478], ["N", 0.3333, 0.5, 0.3478], ["N", 0.5, 0.8333, 0.3478], ["N", 0.5, 0.3333, 0.3478], ["N", 0.6667, 0.6667, 0.3478], ["N", 0.8333, 1.0, 0.3478], ["N", 0.6667, 0.1667, 0.3478], ["N", 0.8333, 0.5, 0.3478], ["N", 0.0, 0.8333, 0.3478], ["N", 1.0, 0.3333, 0.3478], ["H", 0.3333, 1.0, 0.3269], ["H", 0.1667, 0.1667, 0.3269], ["H", 0.3333, 0.5, 0.3269], ["H", 0.5, 0.8333, 0.3269], ["H", 0.6667, 0.6667, 0.3269], ["H", 0.6667, 0.1667, 0.3269], ["H", 0.8333, 0.5, 0.3269], ["H", 0.0, 0.8333, 0.3269], ["H", 1.0, 0.3333, 0.3269], ["Ga", 0.0008, 0.5057, 0.9998], ["Ga", 0.1776, 0.8363, 0.9986], ["Ga", 0.9976, 0.9952, 0.9975], ["Ga", 0.1675, 0.3334, 0.9991], ["Ga", 0.3348, 0.6675, 0.9956], ["Ga", 0.3315, 0.1644, 0.0088], ["Ga", 0.4947, 0.4979, 0.0012], ["Ga", 0.6652, 0.8371, 0.9992], ["Ga", 0.5028, 0.014, 0.998], ["Ga", 0.6668, 0.3323, 0.0113], ["Ga", 0.8197, 0.6599, 0.9991], ["Ga", 0.8398, 0.1738, 0.9998], ["N", 0.1713, 0.6686, 0.0123], ["N", 0.3353, 0.0008, 0.0147], ["N", 0.1633, 0.1635, 0.0129], ["N", 0.3302, 0.5013, 0.013], ["N", 0.497, 0.8404, 0.0108], ["N", 0.4988, 0.3326, 0.0153], ["N", 0.6601, 0.6672, 0.0135], ["N", 0.8359, 0.0031, 0.0123], ["N", 0.6712, 0.1671, 0.0147], ["N", 0.8322, 0.5021, 0.0144], ["N", 0.9995, 0.8276, 0.0109], ["N", 0.0039, 0.339, 0.0131], ["Ga", 0.1687, 0.6671, 0.0522], ["Ga", 0.3335, 0.9971, 0.0543], ["Ga", 0.163, 0.1662, 0.0537], ["Ga", 0.332, 0.5012, 0.0525], ["Ga", 0.4987, 0.833, 0.0515], ["Ga", 0.499, 0.3351, 0.0558], ["Ga", 0.6664, 0.6676, 0.053], ["Ga", 0.8336, 0.9998, 0.0524], ["Ga", 0.6671, 0.1627, 0.0545], ["Ga", 0.8373, 0.5041, 0.0545], ["Ga", 0.0006, 0.8329, 0.0517], ["Ga", 0.0006, 0.3343, 0.0527], ["N", 0.0, 0.5, 0.0661], ["N", 0.1667, 0.8333, 0.0661], ["N", 0.0, 0.0, 0.0661], ["N", 0.1667, 0.3333, 0.0661], ["N", 0.3333, 0.6667, 0.0661], ["N", 0.3333, 0.1667, 0.0661], ["N", 0.5, 0.5, 0.0661], ["N", 0.6667, 0.8333, 0.0661], ["N", 0.5, 0.0, 0.0661], ["N", 0.6667, 0.3333, 0.0661], ["N", 0.8333, 0.6667, 0.0661], ["N", 0.8333, 0.1667, 0.0661], ["Ga", 0.0, 0.5, 0.1061], ["Ga", 0.1667, 0.8333, 0.1061], ["Ga", 0.0, 0.0, 0.1061], ["Ga", 0.1667, 0.3333, 0.1061], ["Ga", 0.3333, 0.6667, 0.1061], ["Ga", 0.3333, 0.1667, 0.1061], ["Ga", 0.5, 0.5, 0.1061], ["Ga", 0.6667, 0.8333, 0.1061], ["Ga", 0.5, 0.0, 0.1061], ["Ga", 0.6667, 0.3333, 0.1061], ["Ga", 0.8333, 0.6667, 0.1061], ["Ga", 0.8333, 0.1667, 0.1061], ["N", 0.1667, 0.6667, 0.1192], ["N", 0.3333, 1.0, 0.1192], ["N", 0.1667, 0.1667, 0.1192], ["N", 0.3333, 0.5, 0.1192], ["N", 0.5, 0.8333, 0.1192], ["N", 0.5, 0.3333, 0.1192], ["N", 0.6667, 0.6667, 0.1192], ["N", 0.8333, 1.0, 0.1192], ["N", 0.6667, 0.1667, 0.1192], ["N", 0.8333, 0.5, 0.1192], ["N", 0.0, 0.8333, 0.1192], ["N", 1.0, 0.3333, 0.1192], ["Ga", 0.1667, 0.6667, 0.1591], ["Ga", 0.3333, 1.0, 0.1591], ["Ga", 0.1667, 0.1667, 0.1591], ["Ga", 0.3333, 0.5, 0.1591], ["Ga", 0.5, 0.8333, 0.1591], ["Ga", 0.5, 0.3333, 0.1591], ["Ga", 0.6667, 0.6667, 0.1591], ["Ga", 0.8333, 1.0, 0.1591], ["Ga", 0.6667, 0.1667, 0.1591], ["Ga", 0.8333, 0.5, 0.1591], ["Ga", 0.0, 0.8333, 0.1591], ["Ga", 1.0, 0.3333, 0.1591], ["N", 0.0, 0.5, 0.1722], ["N", 0.1667, 0.8333, 0.1722], ["N", 0.0, 0.0, 0.1722], ["N", 0.1667, 0.3333, 0.1722], ["N", 0.3333, 0.6667, 0.1722], ["N", 0.3333, 0.1667, 0.1722], ["N", 0.5, 0.5, 0.1722], ["N", 0.6667, 0.8333, 0.1722], ["N", 0.5, 0.0, 0.1722], ["N", 0.6667, 0.3333, 0.1722], ["N", 0.8333, 0.6667, 0.1722], ["N", 0.8333, 0.1667, 0.1722], ["Ga", 0.0, 0.5, 0.2122], ["Ga", 0.1667, 0.8333, 0.2122], ["Ga", 0.0, 0.0, 0.2122], ["Ga", 0.1667, 0.3333, 0.2122], ["Ga", 0.3333, 0.6667, 0.2122], ["Ga", 0.3333, 0.1667, 0.2122], ["Ga", 0.5, 0.5, 0.2122], ["Ga", 0.6667, 0.8333, 0.2122], ["Ga", 0.5, 0.0, 0.2122], ["Ga", 0.6667, 0.3333, 0.2122], ["Ga", 0.8333, 0.6667, 0.2122], ["Ga", 0.8333, 0.1667, 0.2122], ["N", 0.1667, 0.6667, 0.2252], ["N", 0.3333, 1.0, 0.2252], ["N", 0.1667, 0.1667, 0.2252], ["N", 0.3333, 0.5, 0.2252], ["N", 0.5, 0.8333, 0.2252], ["N", 0.5, 0.3333, 0.2252], ["N", 0.6667, 0.6667, 0.2252], ["N", 0.8333, 1.0, 0.2252], ["N", 0.6667, 0.1667, 0.2252], ["N", 0.8333, 0.5, 0.2252], ["N", 0.0, 0.8333, 0.2252], ["N", 1.0, 0.3333, 0.2252], ["H", 0.3333, 1.0, 0.2461], ["H", 0.1667, 0.1667, 0.2461], ["H", 0.3333, 0.5, 0.2461], ["H", 0.5, 0.8333, 0.2461], ["H", 0.6667, 0.6667, 0.2461], ["H", 0.6667, 0.1667, 0.2461], ["H", 0.8333, 0.5, 0.2461], ["H", 0.0, 0.8333, 0.2461], ["H", 1.0, 0.3333, 0.2461], ["O", 0.3399, 0.6492, 0.9577], ["La", 0.2536, 0.5318, 0.821], ["La", 0.2395, 0.1812, 0.8047], ["O", 0.8237, 0.979, 0.7866], ["O", 0.0172, 0.3804, 0.8451], ["O", 0.8398, 0.3095, 0.7873], ["La", 0.0202, 0.0061, 0.7297], ["O", 0.5945, 0.6052, 0.8738], ["La", 0.3307, 0.2665, 0.9351], ["O", 0.2104, 0.8601, 0.7319], ["O", 0.5771, 0.287, 0.6762], ["O", 0.2526, 0.9818, 0.8244], ["O", 0.8778, 0.4463, 0.9096], ["La", 0.2567, 0.3574, 0.7038], ["O", 0.5193, 0.5385, 0.7039], ["O", 0.109, 0.6478, 0.6586], ["O", 0.6798, 0.7824, 0.6078], ["La", 0.6026, 0.1991, 0.6354], ["O", 0.04, 0.0676, 0.8386], ["O", 0.9554, 0.7153, 0.8418], ["O", 0.9822, 0.5184, 0.9632], ["O", 0.5703, 0.7724, 0.6573], ["O", 0.5155, 0.0966, 0.9644], ["La", 0.2167, 0.0946, 0.6335], ["La", 0.8331, 0.0305, 0.9356], ["O", 0.5714, 0.339, 0.7367], ["O", 0.6251, 0.7455, 0.7499], ["O", 0.9333, 0.7956, 0.901], ["O", 0.2942, 0.4264, 0.9119], ["O", 0.1001, 0.9761, 0.7745], ["La", 0.7652, 0.5604, 0.8889], ["O", 0.4304, 0.7747, 0.8359], ["La", 0.1578, 0.2733, 0.8749], ["La", 0.6146, 0.2118, 0.768], ["O", 0.3696, 0.033, 0.6563], ["O", 0.3338, 0.928, 0.8838], ["La", 0.9039, 0.1657, 0.8151], ["O", 0.1803, 0.8606, 0.6126], ["La", 0.569, 0.5957, 0.6355], ["La", 0.4105, 0.0598, 0.703], ["O", 0.2424, 0.5346, 0.7278], ["O", 0.9899, 0.977, 0.615], ["O", 0.8564, 0.1928, 0.6131], ["La", 0.4501, 0.9924, 0.8416], ["La", 0.5557, 0.5174, 0.76], ["La", 0.5828, 0.8302, 0.7894], ["La", 0.2305, 0.8577, 0.7784], ["O", 0.5359, 0.9862, 0.612], ["La", 0.9022, 0.8323, 0.8061], ["O", 0.6536, 0.1382, 0.9136], ["O", 0.8258, 0.9667, 0.7005], ["O", 0.9673, 0.5096, 0.6082], ["La", 0.6993, 0.4738, 0.6992], ["O", 0.1274, 0.3186, 0.7931], ["O", 0.6999, 0.0628, 0.8458], ["O", 0.969, 0.226, 0.9043], ["O", 0.76, 0.6171, 0.6578], ["La", 0.3604, 0.8178, 0.6423], ["O", 0.7053, 0.1092, 0.6636], ["O", 0.8396, 0.1985, 0.9627], ["O", 0.4469, 0.574, 0.7946], ["O", 0.6629, 0.8399, 0.9621], ["O", 0.4638, 0.4467, 0.9657], ["La", 0.8062, 0.2613, 0.8787], ["O", 0.918, 0.4403, 0.7188], ["La", 0.9605, 0.6829, 0.6312], ["O", 0.5823, 0.3975, 0.9197], ["O", 0.9899, 0.977, 0.9601], ["La", 0.7151, 0.328, 0.9451], ["La", 0.4456, 0.9359, 0.9271], ["O", 0.0448, 0.2224, 0.7316], ["La", 0.1181, 0.9206, 0.8694], ["O", 0.3139, 0.6239, 0.6127], ["La", 0.5299, 0.6317, 0.9359], ["La", 0.9974, 0.7724, 0.9442], ["La", 0.7766, 0.9804, 0.6372], ["La", 0.9024, 0.5104, 0.8184], ["O", 0.0879, 0.3252, 0.6737], ["O", 0.7846, 0.6289, 0.9624], ["O", 0.4777, 0.304, 0.7942], ["La", 0.5665, 0.496, 0.8293], ["O", 0.7213, 0.4057, 0.851], ["O", 0.4093, 0.1965, 0.6079], ["O", 0.1994, 0.3035, 0.6121], ["O", 0.219, 0.1252, 0.7037], ["O", 0.7595, 0.5815, 0.7918], ["La", 0.1544, 0.6591, 0.7056], ["La", 0.1036, 0.4392, 0.9362], ["O", 0.6887, 0.7597, 0.8243], ["O", 0.6206, 0.0938, 0.7277], ["La", 0.0848, 0.4106, 0.6318], ["O", 0.219, 0.8618, 0.9617], ["O", 0.3834, 0.8244, 0.6913], ["La", 0.625, 0.8199, 0.8646], ["O", 0.1579, 0.3043, 0.9622], ["O", 0.2048, 0.1249, 0.8975], ["O", 0.471, 0.9795, 0.7888], ["La", 0.5774, 0.7894, 0.7053], ["O", 0.128, 0.6126, 0.7908], ["La", 0.0496, 0.41, 0.7575], ["O", 0.69, 0.5064, 0.5981], ["O", 0.5875, 0.8449, 0.9101], ["O", 0.3227, 0.3707, 0.8388], ["La", 0.8357, 0.1903, 0.7026]]}, "structure_after_r2scan": {"lattice_angstrom": [[9.567, 5.524, 0.0], [-9.567, 5.524, 0.0], [0.0, 0.0, 48.966]], "sites_fractional": [["Ga", 0.999, 0.5069, 0.5713], ["Ga", 0.172, 0.8377, 0.5748], ["Ga", 0.9941, 0.9925, 0.5771], ["Ga", 0.1767, 0.3267, 0.5758], ["Ga", 0.3331, 0.6606, 0.576], ["Ga", 0.343, 0.1683, 0.5725], ["Ga", 0.5167, 0.4998, 0.5704], ["Ga", 0.6659, 0.83, 0.5732], ["Ga", 0.5043, 0.9987, 0.5741], ["Ga", 0.6676, 0.3496, 0.5693], ["Ga", 0.8134, 0.6494, 0.5697], ["Ga", 0.8392, 0.1772, 0.5759], ["N", 0.1718, 0.6704, 0.5606], ["N", 0.3381, 0.9995, 0.56], ["N", 0.1657, 0.1564, 0.5616], ["N", 0.3414, 0.4967, 0.5619], ["N", 0.4985, 0.8294, 0.5608], ["N", 0.4978, 0.3308, 0.5564], ["N", 0.6655, 0.6716, 0.5564], ["N", 0.8341, 0.0048, 0.5621], ["N", 0.6699, 0.1759, 0.5618], ["N", 0.8364, 0.5004, 0.5561], ["N", 0.9922, 0.8239, 0.5626], ["N", 0.0109, 0.3398, 0.5618], ["Ga", 0.1684, 0.6682, 0.5207], ["Ga", 0.3342, 0.9999, 0.5204], ["Ga", 0.166, 0.165, 0.5212], ["Ga", 0.3339, 0.4997, 0.5211], ["Ga", 0.4993, 0.8321, 0.5209], ["Ga", 0.4989, 0.3326, 0.5179], ["Ga", 0.6663, 0.6678, 0.518], ["Ga", 0.834, 0.0008, 0.5214], ["Ga", 0.6672, 0.1674, 0.5208], ["Ga", 0.8342, 0.5001, 0.5176], ["Ga", 0.9995, 0.8328, 0.5212], ["Ga", 0.0018, 0.3338, 0.5212], ["N", 0.0, 0.5, 0.5069], ["N", 0.1667, 0.8333, 0.5069], ["N", 0.0, 0.0, 0.5069], ["N", 0.1667, 0.3333, 0.5069], ["N", 0.3333, 0.6667, 0.5069], ["N", 0.3333, 0.1667, 0.5069], ["N", 0.5, 0.5, 0.5069], ["N", 0.6667, 0.8333, 0.5069], ["N", 0.5, 0.0, 0.5069], ["N", 0.6667, 0.3333, 0.5069], ["N", 0.8333, 0.6667, 0.5069], ["N", 0.8333, 0.1667, 0.5069], ["Ga", 0.0, 0.5, 0.4669], ["Ga", 0.1667, 0.8333, 0.4669], ["Ga", 0.0, 0.0, 0.4669], ["Ga", 0.1667, 0.3333, 0.4669], ["Ga", 0.3333, 0.6667, 0.4669], ["Ga", 0.3333, 0.1667, 0.4669], ["Ga", 0.5, 0.5, 0.4669], ["Ga", 0.6667, 0.8333, 0.4669], ["Ga", 0.5, 0.0, 0.4669], ["Ga", 0.6667, 0.3333, 0.4669], ["Ga", 0.8333, 0.6667, 0.4669], ["Ga", 0.8333, 0.1667, 0.4669], ["N", 0.1667, 0.6667, 0.4538], ["N", 0.3333, 1.0, 0.4538], ["N", 0.1667, 0.1667, 0.4538], ["N", 0.3333, 0.5, 0.4538], ["N", 0.5, 0.8333, 0.4538], ["N", 0.5, 0.3333, 0.4538], ["N", 0.6667, 0.6667, 0.4538], ["N", 0.8333, 1.0, 0.4538], ["N", 0.6667, 0.1667, 0.4538], ["N", 0.8333, 0.5, 0.4538], ["N", 0.0, 0.8333, 0.4538], ["N", 1.0, 0.3333, 0.4538], ["Ga", 0.1667, 0.6667, 0.4139], ["Ga", 0.3333, 1.0, 0.4139], ["Ga", 0.1667, 0.1667, 0.4139], ["Ga", 0.3333, 0.5, 0.4139], ["Ga", 0.5, 0.8333, 0.4139], ["Ga", 0.5, 0.3333, 0.4139], ["Ga", 0.6667, 0.6667, 0.4139], ["Ga", 0.8333, 1.0, 0.4139], ["Ga", 0.6667, 0.1667, 0.4139], ["Ga", 0.8333, 0.5, 0.4139], ["Ga", 0.0, 0.8333, 0.4139], ["Ga", 1.0, 0.3333, 0.4139], ["N", 0.0, 0.5, 0.4008], ["N", 0.1667, 0.8333, 0.4008], ["N", 0.0, 0.0, 0.4008], ["N", 0.1667, 0.3333, 0.4008], ["N", 0.3333, 0.6667, 0.4008], ["N", 0.3333, 0.1667, 0.4008], ["N", 0.5, 0.5, 0.4008], ["N", 0.6667, 0.8333, 0.4008], ["N", 0.5, 0.0, 0.4008], ["N", 0.6667, 0.3333, 0.4008], ["N", 0.8333, 0.6667, 0.4008], ["N", 0.8333, 0.1667, 0.4008], ["Ga", 0.0, 0.5, 0.3608], ["Ga", 0.1667, 0.8333, 0.3608], ["Ga", 0.0, 0.0, 0.3608], ["Ga", 0.1667, 0.3333, 0.3608], ["Ga", 0.3333, 0.6667, 0.3608], ["Ga", 0.3333, 0.1667, 0.3608], ["Ga", 0.5, 0.5, 0.3608], ["Ga", 0.6667, 0.8333, 0.3608], ["Ga", 0.5, 0.0, 0.3608], ["Ga", 0.6667, 0.3333, 0.3608], ["Ga", 0.8333, 0.6667, 0.3608], ["Ga", 0.8333, 0.1667, 0.3608], ["N", 0.1667, 0.6667, 0.3478], ["N", 0.3333, 1.0, 0.3478], ["N", 0.1667, 0.1667, 0.3478], ["N", 0.3333, 0.5, 0.3478], ["N", 0.5, 0.8333, 0.3478], ["N", 0.5, 0.3333, 0.3478], ["N", 0.6667, 0.6667, 0.3478], ["N", 0.8333, 1.0, 0.3478], ["N", 0.6667, 0.1667, 0.3478], ["N", 0.8333, 0.5, 0.3478], ["N", 0.0, 0.8333, 0.3478], ["N", 1.0, 0.3333, 0.3478], ["H", 0.3333, 1.0, 0.3269], ["H", 0.1667, 0.1667, 0.3269], ["H", 0.3333, 0.5, 0.3269], ["H", 0.5, 0.8333, 0.3269], ["H", 0.6667, 0.6667, 0.3269], ["H", 0.6667, 0.1667, 0.3269], ["H", 0.8333, 0.5, 0.3269], ["H", 0.0, 0.8333, 0.3269], ["H", 1.0, 0.3333, 0.3269], ["Ga", 0.9994, 0.5042, 0.0003], ["Ga", 0.1744, 0.8335, 0.9984], ["Ga", 0.0015, 0.9945, 0.997], ["Ga", 0.1715, 0.3284, 0.999], ["Ga", 0.3306, 0.6635, 0.9963], ["Ga", 0.3485, 0.1602, 0.0013], ["Ga", 0.4957, 0.497, 0.9999], ["Ga", 0.6658, 0.8346, 0.9981], ["Ga", 0.4984, 0.0147, 0.9992], ["Ga", 0.6658, 0.3281, 0.0105], ["Ga", 0.8212, 0.6594, 0.9999], ["Ga", 0.8407, 0.1703, 0.9989], ["N", 0.1693, 0.667, 0.0126], ["N", 0.3305, 0.9933, 0.0155], ["N", 0.1747, 0.1599, 0.0112], ["N", 0.3314, 0.4994, 0.0129], ["N", 0.4976, 0.8395, 0.0101], ["N", 0.5004, 0.3328, 0.0149], ["N", 0.6601, 0.6663, 0.0132], ["N", 0.8375, 0.0007, 0.0119], ["N", 0.6727, 0.164, 0.0144], ["N", 0.831, 0.4989, 0.0147], ["N", 0.9986, 0.8255, 0.0111], ["N", 0.0057, 0.3365, 0.0124], ["Ga", 0.1685, 0.6676, 0.0522], ["Ga", 0.3324, 0.9982, 0.0541], ["Ga", 0.1668, 0.1652, 0.052], ["Ga", 0.3323, 0.5006, 0.0523], ["Ga", 0.4988, 0.8333, 0.0511], ["Ga", 0.4974, 0.3339, 0.0547], ["Ga", 0.6657, 0.6672, 0.0527], ["Ga", 0.834, 0.9996, 0.0519], ["Ga", 0.6675, 0.1626, 0.0543], ["Ga", 0.836, 0.5029, 0.0544], ["Ga", 0.0007, 0.8328, 0.0516], ["Ga", 0.0011, 0.334, 0.0523], ["N", 0.0, 0.5, 0.0661], ["N", 0.1667, 0.8333, 0.0661], ["N", 0.0, 0.0, 0.0661], ["N", 0.1667, 0.3333, 0.0661], ["N", 0.3333, 0.6667, 0.0661], ["N", 0.3333, 0.1667, 0.0661], ["N", 0.5, 0.5, 0.0661], ["N", 0.6667, 0.8333, 0.0661], ["N", 0.5, 0.0, 0.0661], ["N", 0.6667, 0.3333, 0.0661], ["N", 0.8333, 0.6667, 0.0661], ["N", 0.8333, 0.1667, 0.0661], ["Ga", 0.0, 0.5, 0.1061], ["Ga", 0.1667, 0.8333, 0.1061], ["Ga", 0.0, 0.0, 0.1061], ["Ga", 0.1667, 0.3333, 0.1061], ["Ga", 0.3333, 0.6667, 0.1061], ["Ga", 0.3333, 0.1667, 0.1061], ["Ga", 0.5, 0.5, 0.1061], ["Ga", 0.6667, 0.8333, 0.1061], ["Ga", 0.5, 0.0, 0.1061], ["Ga", 0.6667, 0.3333, 0.1061], ["Ga", 0.8333, 0.6667, 0.1061], ["Ga", 0.8333, 0.1667, 0.1061], ["N", 0.1667, 0.6667, 0.1192], ["N", 0.3333, 1.0, 0.1192], ["N", 0.1667, 0.1667, 0.1192], ["N", 0.3333, 0.5, 0.1192], ["N", 0.5, 0.8333, 0.1192], ["N", 0.5, 0.3333, 0.1192], ["N", 0.6667, 0.6667, 0.1192], ["N", 0.8333, 1.0, 0.1192], ["N", 0.6667, 0.1667, 0.1192], ["N", 0.8333, 0.5, 0.1192], ["N", 0.0, 0.8333, 0.1192], ["N", 1.0, 0.3333, 0.1192], ["Ga", 0.1667, 0.6667, 0.1591], ["Ga", 0.3333, 1.0, 0.1591], ["Ga", 0.1667, 0.1667, 0.1591], ["Ga", 0.3333, 0.5, 0.1591], ["Ga", 0.5, 0.8333, 0.1591], ["Ga", 0.5, 0.3333, 0.1591], ["Ga", 0.6667, 0.6667, 0.1591], ["Ga", 0.8333, 1.0, 0.1591], ["Ga", 0.6667, 0.1667, 0.1591], ["Ga", 0.8333, 0.5, 0.1591], ["Ga", 0.0, 0.8333, 0.1591], ["Ga", 1.0, 0.3333, 0.1591], ["N", 0.0, 0.5, 0.1722], ["N", 0.1667, 0.8333, 0.1722], ["N", 0.0, 0.0, 0.1722], ["N", 0.1667, 0.3333, 0.1722], ["N", 0.3333, 0.6667, 0.1722], ["N", 0.3333, 0.1667, 0.1722], ["N", 0.5, 0.5, 0.1722], ["N", 0.6667, 0.8333, 0.1722], ["N", 0.5, 0.0, 0.1722], ["N", 0.6667, 0.3333, 0.1722], ["N", 0.8333, 0.6667, 0.1722], ["N", 0.8333, 0.1667, 0.1722], ["Ga", 0.0, 0.5, 0.2122], ["Ga", 0.1667, 0.8333, 0.2122], ["Ga", 0.0, 0.0, 0.2122], ["Ga", 0.1667, 0.3333, 0.2122], ["Ga", 0.3333, 0.6667, 0.2122], ["Ga", 0.3333, 0.1667, 0.2122], ["Ga", 0.5, 0.5, 0.2122], ["Ga", 0.6667, 0.8333, 0.2122], ["Ga", 0.5, 0.0, 0.2122], ["Ga", 0.6667, 0.3333, 0.2122], ["Ga", 0.8333, 0.6667, 0.2122], ["Ga", 0.8333, 0.1667, 0.2122], ["N", 0.1667, 0.6667, 0.2252], ["N", 0.3333, 1.0, 0.2252], ["N", 0.1667, 0.1667, 0.2252], ["N", 0.3333, 0.5, 0.2252], ["N", 0.5, 0.8333, 0.2252], ["N", 0.5, 0.3333, 0.2252], ["N", 0.6667, 0.6667, 0.2252], ["N", 0.8333, 1.0, 0.2252], ["N", 0.6667, 0.1667, 0.2252], ["N", 0.8333, 0.5, 0.2252], ["N", 0.0, 0.8333, 0.2252], ["N", 1.0, 0.3333, 0.2252], ["H", 0.3333, 1.0, 0.2461], ["H", 0.1667, 0.1667, 0.2461], ["H", 0.3333, 0.5, 0.2461], ["H", 0.5, 0.8333, 0.2461], ["H", 0.6667, 0.6667, 0.2461], ["H", 0.6667, 0.1667, 0.2461], ["H", 0.8333, 0.5, 0.2461], ["H", 0.0, 0.8333, 0.2461], ["H", 1.0, 0.3333, 0.2461], ["O", 0.3178, 0.6355, 0.959], ["La", 0.2111, 0.547, 0.8194], ["La", 0.1981, 0.1974, 0.8028], ["O", 0.7662, 0.992, 0.7891], ["O", 0.9797, 0.3997, 0.8447], ["O", 0.8023, 0.326, 0.7861], ["La", 0.0178, 0.025, 0.7221], ["O", 0.5584, 0.6315, 0.8757], ["La", 0.3166, 0.2754, 0.9314], ["O", 0.174, 0.8936, 0.7281], ["O", 0.6243, 0.3018, 0.6771], ["O", 0.2122, 0.9973, 0.822], ["O", 0.8531, 0.4864, 0.91], ["La", 0.2369, 0.3836, 0.7003], ["O", 0.4909, 0.5425, 0.6896], ["O", 0.1028, 0.6708, 0.658], ["O", 0.6759, 0.7881, 0.609], ["La", 0.6031, 0.2089, 0.6337], ["O", 0.004, 0.0848, 0.8376], ["O", 0.9103, 0.7348, 0.8411], ["O", 0.975, 0.5219, 0.9639], ["O", 0.5565, 0.7954, 0.6573], ["O", 0.4813, 0.1312, 0.9707], ["La", 0.2129, 0.1149, 0.636], ["La", 0.8296, 0.0159, 0.9346], ["O", 0.5245, 0.3388, 0.7332], ["O", 0.5882, 0.746, 0.7474], ["O", 0.9127, 0.8221, 0.9022], ["O", 0.2639, 0.4316, 0.9114], ["O", 0.057, 0.9904, 0.7719], ["La", 0.7447, 0.5959, 0.8853], ["O", 0.3885, 0.7928, 0.8331], ["La", 0.1214, 0.2887, 0.8737], ["La", 0.582, 0.2197, 0.7659], ["O", 0.3791, 0.0594, 0.6553], ["O", 0.311, 0.9501, 0.8826], ["La", 0.8619, 0.185, 0.8156], ["O", 0.183, 0.867, 0.6121], ["La", 0.5551, 0.6058, 0.6415], ["La", 0.4055, 0.0843, 0.701], ["O", 0.2152, 0.5512, 0.727], ["O", 0.989, 0.9764, 0.6154], ["O", 0.8471, 0.201, 0.6132], ["La", 0.4154, 0.015, 0.8387], ["La", 0.5216, 0.5214, 0.7604], ["La", 0.5333, 0.8335, 0.7869], ["La", 0.1879, 0.8751, 0.7762], ["O", 0.5299, 0.9942, 0.611], ["La", 0.856, 0.8501, 0.8044], ["O", 0.6181, 0.1748, 0.9152], ["O", 0.8202, 0.9864, 0.6963], ["O", 0.9559, 0.5231, 0.6073], ["La", 0.6924, 0.4908, 0.6993], ["O", 0.0845, 0.3328, 0.793], ["O", 0.6615, 0.0879, 0.8477], ["O", 0.9327, 0.2327, 0.9037], ["O", 0.7652, 0.6404, 0.6594], ["La", 0.3541, 0.8334, 0.6418], ["O", 0.6862, 0.1008, 0.6629], ["O", 0.8392, 0.1881, 0.9618], ["O", 0.4049, 0.5806, 0.7929], ["O", 0.6594, 0.8307, 0.9609], ["O", 0.4683, 0.4489, 0.9643], ["La", 0.7734, 0.2848, 0.8802], ["O", 0.8938, 0.4678, 0.7183], ["La", 0.9565, 0.7058, 0.6305], ["O", 0.5641, 0.4311, 0.9163], ["O", 0.9816, 0.9665, 0.9598], ["La", 0.6931, 0.3774, 0.9451], ["La", 0.4284, 0.9687, 0.9251], ["O", 0.0386, 0.2402, 0.7292], ["La", 0.0844, 0.9386, 0.8675], ["O", 0.3058, 0.6311, 0.6132], ["La", 0.4947, 0.6358, 0.9327], ["La", 0.9898, 0.7613, 0.9421], ["La", 0.774, 0.9859, 0.6382], ["La", 0.8635, 0.5279, 0.8163], ["O", 0.0571, 0.3606, 0.6739], ["O", 0.7868, 0.6221, 0.9633], ["O", 0.4411, 0.3177, 0.7931], ["La", 0.5252, 0.5116, 0.8294], ["O", 0.6891, 0.4268, 0.8497], ["O", 0.402, 0.21, 0.6083], ["O", 0.1859, 0.3086, 0.6134], ["O", 0.2027, 0.1485, 0.6899], ["O", 0.7202, 0.598, 0.7906], ["La", 0.1349, 0.6821, 0.7045], ["La", 0.0699, 0.4149, 0.9391], ["O", 0.6396, 0.7657, 0.8241], ["O", 0.6074, 0.1048, 0.7268], ["La", 0.0751, 0.428, 0.6304], ["O", 0.2103, 0.8638, 0.9611], ["O", 0.3685, 0.8475, 0.6923], ["La", 0.5774, 0.8379, 0.8636], ["O", 0.1554, 0.2959, 0.9621], ["O", 0.1736, 0.1406, 0.8949], ["O", 0.4304, 0.9929, 0.7857], ["La", 0.5704, 0.8299, 0.704], ["O", 0.0899, 0.6286, 0.7883], ["La", 0.0197, 0.4206, 0.7556], ["O", 0.6674, 0.5058, 0.5966], ["O", 0.5585, 0.8658, 0.9108], ["O", 0.2839, 0.3878, 0.8377], ["La", 0.8175, 0.218, 0.6992]]}, "definitions": "The barrier for holes is the channel's valence edge less the insulator's, and that for electrons is the insulator's conduction edge less the channel's. By our own rule, the glass's valence edge passes over one filled level for every 20 anions, which in oxides usually puts it 0.2 to 0.7 eV under the highest, and with nitrogen can put it further. Its conduction edge passes over up to as many empty levels that are spread over fewer than ten atoms.", "notes_on_the_results": {"known_limit": "Against 12 measured cases on GaN and SiC, ten of this method's conduction edges were within about 0.8 eV, as often high as low. MgO's was about 3 eV too low, and that of an oxide of Al and Ti 1.5 eV too high. So a change in the barrier for electrons between insulators was no better than predicting none. "}, "run_times": ["r²SCAN and HSE06 on the channel's crystal (4 atoms): 11 s on 16 vCPUs (Intel Xeon).", "melt, quench and vibrations of the glass with PET-MAD, 6 runs (90 atoms): 837 to 2,904 s each on 4 vCPUs (AMD EPYC, Intel Xeon).", "r²SCAN relaxation of the glass in the DFT code, 6 runs (90 atoms): 275 to 450 s each on 16 vCPUs (AMD EPYC, Intel Xeon).", "levels of the glass in the DFT code, once with HSE06 and twice with dielectric-dependent PBE0, 6 runs (90 atoms): 260 to 976 s each on 16 vCPUs (AMD EPYC, Intel Xeon).", "melt and quench of the insulator on the channel with PET-MAD, 10 runs (272 atoms): 720 to 1,676 s each on 16 vCPUs (AMD EPYC, Intel Xeon).", "r²SCAN relaxation of the stack in the DFT code, 10 runs (362 atoms): 580 to 2,329 s each on 16 vCPUs (AMD EPYC, Intel Xeon)."]}